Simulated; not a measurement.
{"formula": "La2FeIr4P3", "space_group": "P-4m2", "property": "magnetocrystalline anisotropy and orbital moments", "method": {"name": "r²SCAN with spin–orbit coupling, in the projected form, by second variation, summed by tetrahedra", "program": "dft", "known_error": "On 20 ferromagnetic metals in our tests, given their measured structures and orders, it had the measured easy direction for 16 and the anisotropy constant within a factor of two for 10, but another order can reverse its sign. r²SCAN has no unique form for spins that can tilt. On 60 random magnets with small cells, in the DFT code but with smearing, older PAW data and coarser k-meshes, the spin–orbit part in its multicollinear form, which we trust less, differed from the projected form's by a median of 21%, and had the other sign for 6. In the projected form, second variation came within 10% of self-consistent runs for 56 of the 58 of those that had both."}, "notes": ["These values belong to the calculated collinear order, which may well not be the real one, and another order would have others.", "In the calculated order, spins are opposed in half of the Fe–Fe pairs at 4.14 Å and in all at 5.85 Å. The real crystal's pattern can be another.", "With so heavy an element, second variation can be a third off a self-consistent result.", "The anisotropy is for 0 K, and includes the dipolar energy. We haven't tested the orbital moments against measurements.", "An element's sites are numbered as they come in the structure.", "The remaining notes are on the crystal's structure and ground state.", "r²SCAN puts the magnetic metals Cr, Fe and Co too low in energy beside many of their compounds, so one that has been made can seem unstable, most of all where that element is among its competing phases.", "r²SCAN can give a metal moments that are too large, or that the real one lacks, and can choose the wrong order."], "structure": {"cell": {"a": 4.138, "c": 9.948}, "sites": [["La", "2g", 0, 0.5, 0.246], ["Fe", "1a", 0, 0, 0], ["Ir", "1c", 0.5, 0.5, 0.5], ["Ir", "1d", 0, 0, 0.5], ["Ir", "2g", 0, 0.5, 0.8736], ["P", "1b", 0.5, 0.5, 0], ["P", "2g", 0, 0.5, 0.6362]], "relaxed_in": "r²SCAN", "starting_structure": "a calculated one from the Alexandria database"}, "values": {"anisotropy_constant_MJ_per_m3": 2.94, "anisotropy_energy_meV_per_magnetic_atom": 3.1, "easy_axis": "a", "hard_axis": "c", "direction_is_clear_of_the_k_point_error": true, "orbital_moments_μB": {"spins along a": {"Fe": 0.092, "Ir2": 0.009, "Ir3": 0.002}, "spins along b": {"Fe": 0.109, "Ir2": 0.004, "Ir3": 0.01}}}, "ground_state": {"method": "r²SCAN", "program": "dft", "energy_above_hull_meV_per_atom": 49, "magnetic_order": "antiferromagnetic"}, "notes_on_the_results": {"notes": ["Spin–orbit coupling is added to the collinear state by second variation. In r²SCAN the spin moments within atomic spheres are Fe ±2.81; Ir3 ±0.14 and 0.00 μB.", "The easiest direction is a. Spins along b cost 3.12 meV per magnetic atom more, and along c, the hardest, 3.82. The barrier between the first two is K = 2.94 MJ/m³, to within about 0.12 from the k-points and how they are summed. The order has less symmetry than the crystal, and this is for the domain whose spins are reversed by the shortest step along b and kept by that along a.", "In meV per magnetic atom, the energy along b less that along a is made of +3.03 from spin–orbit coupling in second variation with smearing, +0.05 from removing the smearing and +0.04 from the dipolar fields between the atoms (without a sample's shape). Half the change in each element's spin–orbit energy is La +0.38, Fe −0.61, Ir +3.54, P −0.01. That splits what two elements cause together equally between them, and would add up to the first part if second order were exact.", "Orbital moments are means over a site's atoms, projected on orthogonalised (Löwdin) atomic orbitals, in second variation, and positive where parallel to the atom's spin.", "The dipolar part is summed over the spin density of the run without spin–orbit coupling. It leaves out each atom's field on itself, taking an atom to be all the points that lie nearest to it.", "In its projected form, r²SCAN sees the spin density only along the direction that is being tested, so a tilt of the spins away from that direction has no exchange field.", "The finest k-mesh has 1,296 points. The directions' energies are summed on it by tetrahedra, which have no smearing but converge more slowly with the k-mesh. The density, the spin and orbital moments and the elements' shares have a Gaussian smearing of 0.1 eV. The PAW data and the cutoff, of 627 eV, are the defaults of the DFT code."]}, "run_times": {"this_property": ["r²SCAN single point (20 atoms, 162 k-points, spin-polarised): 1.8 min on 8 vCPUs (Intel Xeon).", "NumPy and SciPy, dipolar sum over the spin density: 15 s on 8 vCPUs (Intel Xeon).", "r²SCAN single point with force-theorem magnetic anisotropy, continued from the converged state (20 atoms, 162 k-points, 1,296-point k-mesh for the non-self-consistent bands, spin-polarised): 18 min on 8 vCPUs (Intel Xeon).", "Together these used 2.7 vCPU-hours."]}}